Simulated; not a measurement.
{"formula": "ZrSe3", "space_group": "Cmcm", "property": "band gap", "method": {"name": "HSE06, without phonons or spin–orbit coupling, but for the values that name the coupling", "program": "dft", "known_error": "In our tests on 150 semiconductors to which it gave 1 to 4 eV, HSE06 missed the measured gap by 0.3 eV on average, and was up to about 1 eV too narrow in ionic ones."}, "notes": ["HSE06's band edges were sought on its k-mesh, at points where the ground state's bands lie at or near their edges, and where its own levels pointed to a narrower gap. So a place that symmetry doesn't fix is usually taken from those bands, and is only rough.", "In our tests on 16 gaps under 4 eV, HSE06 with the coupling was 0.2 eV narrower than measured on average, and it can be 1 eV narrower in an ionic crystal.", "Coordinates of k are in the reciprocal axes of the conventional cell."], "structure": {"cell": {"a": 5.436, "b": 19.131, "c": 3.763}, "sites": [["Zr", "4c", 0, 0.173, 0.25], ["Se", "4c", 0, 0.7232, 0.25], ["Se", "8g", 0.2162, 0.9121, 0.25]], "relaxed_in": "r²SCAN+rVV10", "starting_structure": "a calculated one from the Alexandria database"}, "values": {"band_gap_eV": 1.0, "gap_type": "indirect", "valence_top_at": "zone-boundary point k = (0, 1, 0)", "conduction_bottom_at": "near k = (0.49, 0.08, 0)", "least_direct_gap_eV": 1.26, "least_direct_gap_at": "zone-boundary point k = (0, 1, 0)", "band_gap_with_spin_orbit_eV": 0.95}, "measured": ["Measured on ZrSe3 (ZrSe3 type, P21/m): optical gap 1.25 eV.", "Measured on ZrSe3 (ZrSe3 type, P21/m): optical gap 1.2 eV (optical absorption)."], "ground_state": {"method": "r²SCAN+rVV10", "program": "dft", "energy_above_hull_meV_per_atom": 6, "band_gap_eV": 0.56, "magnetic_order": "none"}, "notes_on_the_results": {"notes": ["The gap with spin–orbit coupling is HSE06's, less the 0.05 eV that the coupling takes from the gap in r²SCAN on this structure.", "The remaining notes are on the crystal's structure and ground state.", "The crystal lies 6 meV per atom above another structure of this formula, a measured one (COD 1538873) in space group P2_1/m."]}, "run_times": {"this_property": ["HSE06 single point with band energies (8 atoms, 105 k-points, bands at 4 k-points): 33 s on 16 vCPUs (AMD EPYC).", "r²SCAN single point, 2 runs (8 atoms): 6 s (48 k-points) and 10 s (192 k-points) on 4 vCPUs (AMD EPYC).", "r²SCAN single point with band energies, 3 runs (8 atoms, 120 k-points): from 12 s (bands at 26 k-points) to 22 s (bands at 127 k-points) on 4 vCPUs (AMD EPYC), summing to 47 s.", "r²SCAN+SOC single point with band energies (8 atoms, 80 k-points, with a search for the band edges over many further k-points): 13 s on 16 vCPUs (AMD EPYC).", "Together these used 16 vCPU-minutes.", "Of these, the runs added for a study of the band edges with spin–orbit coupling (methods run: r²SCAN, r²SCAN+SOC) used 7.7 vCPU-minutes.", "A calculation may also rest on runs that weren't added for it."]}}